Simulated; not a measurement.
{"formula": "Ba2AgGa4Ge3", "space_group": "P-4m2", "property": "plasma frequency and Fermi velocity", "method": {"name": "r²SCAN", "program": "The DFT code and BoltzTraP2 26.3.1", "known_error": "In our tests on 28 metals, its plasma frequencies missed the measured ones by 13% in the median and were mostly too high, most of all in the magnets Fe and FeSn, at 1.7 and 2.6 times the measured."}, "notes": ["BoltzTraP2 interpolated the bands from 1470 irreducible k-points. The sums over the Fermi surface are at 300 K, without spin–orbit coupling. The plasma frequency is Drude's, unscreened. All electrons are taken to have one mean free path λ, which isn't calculated. Correlations that make electrons heavier are left out."], "structure": {"cell": {"a": 4.69, "c": 10.447}, "sites": [["Ba", "2g", 0, 0.5, 0.2504], ["Ag", "1a", 0, 0, 0], ["Ga", "1c", 0.5, 0.5, 0.5], ["Ga", "1d", 0, 0, 0.5], ["Ga", "2g", 0, 0.5, 0.8748], ["Ge", "1b", 0.5, 0.5, 0], ["Ge", "2g", 0, 0.5, 0.6235]], "relaxed_in": "r²SCAN", "starting_structure": "a calculated one from the Alexandria database"}, "values": {"plasma_frequency_eV": 3.63, "rms_fermi_velocity_1e5_m_per_s": 5.43, "resistivity_times_mean_free_path_1e-16_ohm_m2": 24.1, "lowest_plasma_frequency_eV": 1.47, "highest_plasma_frequency_eV": 4.32, "resistivity_times_mean_free_path_along_best_axis_1e-16_ohm_m2": 17.7, "resistivity_times_mean_free_path_along_worst_axis_1e-16_ohm_m2": 87.5}, "ground_state": {"method": "r²SCAN", "program": "dft", "energy_above_hull_meV_per_atom": 76, "magnetic_order": "none"}, "notes_on_the_results": {"notes": ["The plasma frequency is 4.32 eV in the ab plane and 1.47 along c, with a root mean square of 3.63. On their own k-mesh, these sums have 0.39 states per eV and atom at the Fermi level.", "The resistivity times λ is 17.7 × 10⁻¹⁶ Ω m² in the ab plane and 87.5 along c, with a harmonic mean of 24.1."]}, "run_times": {"this_property": ["r²SCAN single point with band energies (10 atoms, 196 k-points, bands at 40 k-points): 29 s on 4 vCPUs (AMD EPYC).", "r²SCAN single point with band energies, 8 runs (10 atoms, 196 k-points): from 14 s (bands at 105 k-points) to 61 s (bands at 1,470 k-points) on 16 vCPUs (AMD EPYC), summing to 4.3 min.", "BoltzTraP2, band interpolation and Boltzmann transport, 5 runs (10 atoms, 5 bands): from 10 s (40 irreducible k-points) to 33 s (1,470 irreducible k-points) on 4 vCPUs (AMD EPYC), summing to 79 s.", "Together these used 75 vCPU-minutes."]}}